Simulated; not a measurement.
{"formula": "Ti6ZnBi", "space_group": "Pm-3", "property": "surface energy and work function", "of": {"face": "(1 1 0)", "termination": "half a plane of Ti, with 2 Ti at 0.92 Å and ZnBi at 1.83 Å beneath it as cut"}, "method": {"name": "r²SCAN on a slab", "program": "dft"}, "notes": ["The cut leaves half of one plane on each side, and a face that ends in a whole plane can have very different values.", "The slab is bare and stoichiometric. A learned potential (PET-OMat) chose its cut and starting positions, from which r²SCAN relaxed it.", "The values leave out spin–orbit coupling.", "The remaining notes are on the crystal's structure and ground state.", "r²SCAN can give a metal moments that are too large, or that the real one lacks, and can choose the wrong order."], "caution": "Some of these results are doubtful; see the notes after them.", "structure": {"cell": {"a": 5.194}, "sites": [["Ti", "6f", 0.2401, 0, 0.5], ["Zn", "1a", 0, 0, 0], ["Bi", "1b", 0.5, 0.5, 0.5]], "relaxed_in": "r²SCAN", "starting_structure": "a calculated one from the Open Quantum Materials Database", "slab": {"atoms": 48, "thickness_A": 11.0, "surface_cell": {"a": 7.35, "b": 10.39, "gamma": 89.8}}}, "values": {"surface_energy_J_per_m2": null, "work_function_eV": null}, "ground_state": {"method": "r²SCAN", "program": "dft", "energy_above_hull_meV_per_atom": 41, "magnetic_order": "antiferromagnetic", "kind_of_order_is_decided_in_this_method": false}, "notes_on_the_results": {"notes": ["Those differ slightly, which adds to the error of any difference between the runs, and can by itself fail a check.", "The slab, or the cell that it's set against, may not have kept the crystal's state of spins and orbitals. So its figures are unreliable, and none is given as a value.", "The cut breaks 39.3 Ti–Ti (2.49 to 3.21 Å), 10.5 Ti–Bi (2.91 to 2.95 Å) and 10.5 Ti–Zn (2.87 to 2.90 Å) bonds per nm², for the two new faces together.", "The remaining notes are on the crystal's structure and ground state.", "The magnetic order is undecided, since the lowest states are too close to rank with confidence.", "In its magnetic order, a distortion strains the crystal by up to 0.2% and shifts atoms by up to 0.03 Å, which is averaged out in the structure that is given."], "on_the_method": {"known_error": "None applies, since it gives no value."}}, "run_times": {"this_property": ["The learned potential PET-OMat, first guess at the structure, which DFT may not use (16 atoms): 10 s on 4 vCPUs (AMD EPYC).", "The learned potential PET-OMat, screening and relaxations of candidate slabs, 3 runs (at most 96 atoms): from 42 s (1 face) to 2.3 min (7 faces) on 16 vCPUs (AMD EPYC), summing to 4.9 min.", "r²SCAN relaxation in a fixed cell, 5 runs (spin-polarised, cell with vacuum): from 3.0 min (32 atoms, 25 k-points, 5 steps) to 21 min (64 atoms, 15 k-points, 5 steps) on 16 vCPUs (Intel Xeon), summing to 50 min.", "r²SCAN single point, 10 runs (spin-polarised): from 2.8 min (16 atoms, 832 k-points) to 35 min (64 atoms, 40 k-points, cell with vacuum) on 16 vCPUs, summing to 84 min.", "r²SCAN relaxation in a fixed cell, with its SCF unconverged (48 atoms, 20 k-points, spin-polarised, cell with vacuum): 69 min on 16 vCPUs (Intel Xeon).", "r²SCAN relaxation in a fixed cell, unfinished (48 atoms, 20 k-points, spin-polarised, cell with vacuum): 10 h on 32 vCPUs (Intel Xeon).", "r²SCAN relaxation in a fixed cell (48 atoms, 20 k-points, spin-polarised, cell with vacuum, 6 steps): 58 min on 16 vCPUs (Intel Xeon).", "Together these used 391 vCPU-hours.", "These runs were for 7 cuts of its faces together."]}}